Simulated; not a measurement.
{"formula": "RbLiLa2O4", "space_group": "Cmcm", "property": "orbital make-up of the electronic states", "method": {"name": "r²SCAN, with Löwdin's projections of the states", "program": "our DFT code", "known_error": "In our tests on 61 crystals, our DFT code and VASP agreed within 0.05 eV on a centre and 1 point on a share nine times in ten, but another choice of orbitals often changes a share by 10 to 60% of itself, and typically moves a centre by 0.1 eV, or by 0.3 for an early metal's d and 0.7 for a metal's p."}, "notes": ["Our DFT code projects the states on free atoms' orbitals, made orthogonal by Löwdin's method, and our own script averages over energy, so counts and shares are approximate.", "A shell's centre is the mean energy of the middle 80% of its filled states, over all its element's atoms, and its marks are the means around their 10% and 90% points. Its count includes its share of the bonds, so a formally empty shell has one too.", "What a shell has below the lowest energy that is counted, as in the 2s bands of N, O and F, is left out, so its count can be short.", "Energies are from the valence-band top, and states are counted down to −12 eV, or −17 for Rb 4p. A shell may have gaps between its marks, so its centre is a mean and needn't be a level. Weight in a distant band can pull a mark far out, and the centre too.", "The shares of the highest filled and the lowest empty state are means over any states that are degenerate with them. Those within 0.3 eV can differ, since a flatter band nearby can outweigh that state.", "The rest of the states lies in shells that aren't named, such as most elements' outer s, or in no orbital, as between the atoms. Most metals' empty p shells aren't projected on, so their neighbours' counts and shares take in part of that weight.", "The d shell of La is wide enough to take in part of the neighbours' states, so its weight in the filled states can be too high.", "The f shell of La is empty in the free atom, so its count is mixed in from other states, and its weight in the filled states depends much on the projection.", "r²SCAN puts the empty f levels of La too low, so their share of the lowest empty states can be too high.", "These states are calculated without spin–orbit coupling, which would split Rb 4p.", "The remaining notes are on the crystal's structure and ground state.", "The gap in r²SCAN is typically 20 to 30% too narrow, by our tests."], "values": {"filled_shells": {"Rb 4p": {"electrons_per_atom": 5.9, "centre_eV": -9.82, "lower_mark_eV": -10.1, "upper_mark_eV": -9.7}, "La 5d": {"electrons_per_atom": 1.2, "centre_eV": -1.57, "lower_mark_eV": -2.1, "upper_mark_eV": -0.7}, "La 4f": {"electrons_per_atom": 0.2, "centre_eV": -0.74, "lower_mark_eV": -1.7, "upper_mark_eV": -0.1}, "O 2p": {"electrons_per_atom": 4.9, "centre_eV": -1.05, "lower_mark_eV": -2.0, "upper_mark_eV": -0.2}}, "shares_within_0.3_eV_of_the_valence_band_top_percent": {"O 2p": 87, "La 4f": 3, "La 5d": 2, "the rest": 7}, "shares_within_0.3_eV_of_the_conduction_band_bottom_percent": {"La 5d": 70, "La 4f": 9, "O 2p": 6, "the rest": 14}, "shares_of_the_highest_filled_state_percent": {"O 2p": 87, "La 4f": 3, "La 5d": 1, "the rest": 8}, "shares_of_the_lowest_empty_state_percent": {"La 5d": 70, "La 4f": 7, "O 2p": 4, "the rest": 19}}, "structure": {"cell": {"a": 3.705, "b": 12.389, "c": 12.033}, "sites": [["Rb", "4c", 0, 0.0993, 0.25], ["Li", "4c", 0, 0.8166, 0.25], ["La", "8f", 0, 0.3674, 0.0575], ["O", "4a", 0, 0, 0], ["O", "4c", 0, 0.3973, 0.25], ["O", "8f", 0, 0.2488, 0.6033]], "relaxed_in": "r²SCAN", "starting_structure": "a calculated one from the Alexandria database"}, "ground_state": {"method": "r²SCAN", "program": "our DFT code", "energy_above_hull_meV_per_atom": 4, "magnetic_order": "none"}, "notes_on_the_results": {"notes": ["The highest energy at which Rb 4p holds most of the states is −9.51 eV, and the next band begins 7.05 eV above that."]}, "run_times": {"this_property": ["Our DFT code, r²SCAN single point with density of states (16 atoms, 147 k-points, 1,280-point k-mesh for the density of states): 76 s on 16 vCPUs (Intel Xeon)."]}}